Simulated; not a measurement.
{"formula": "C7H11KO9S", "space_group": "P-1", "property": "relaxed structure and formation energy", "method": {"name": "r²SCAN+rVV10", "program": "dft", "known_error": "On molecular and organic crystals with hydrogen in our tests, none with a Hubbard U, it put 14 formation energies 0.1 eV per atom below their measured enthalpies, and made volumes 5% too small, on average. Its competing phases and elements may have used one too. Put on one zero, their energies agreed within 0.13 meV per atom in nine of ten, but about one magnetic run in fifty ended in another state."}, "notes": ["DFT took every step of the relaxation. No distortion of lower symmetry was looked for, except any that an order of spins or orbitals brings, so the crystal may be unstable against one.", "The hull is built from a list of measured and predicted phases of these elements, in the same method. Most of those were relaxed by a learned potential and then loosely by DFT, which in a few left the potential's cell as it was.", "The formation energy leaves out zero-point energy, which matters with so much hydrogen.", "An organic compound can lie far above the hull and still keep, since its bonds change only over high barriers.", "The groups are judged by their atoms' distances, and leave out bonds to metals.", "A label such as H1 counts that element's sites, in the structure's order.", "The formation energy is relative to bcc K, H₂ molecules, graphite, O₂ molecules and orthorhombic S₈.", "Our list of phases has no other structure of this formula, so none was compared.", "The gap in r²SCAN+rVV10 is typically 20 to 30% too narrow, by our tests."], "caution": "Some of these results are doubtful; see the notes after them.", "structure": {"cell": {"a": 7.051, "b": 7.157, "c": 11.716, "alpha": 85.54, "beta": 81.96, "gamma": 72.29}, "sites": [["K", "2i", 0.2234, 0.0622, 0.0978], ["H", "2i", 0.1514, 0.8019, 0.6536], ["H", "2i", 0.2154, 0.2413, 0.616], ["H", "2i", 0.1837, 0.7357, 0.9451], ["H", "2i", 0.2203, 0.6167, 0.8346], ["H", "2i", 0.3982, 0.5731, 0.2294], ["H", "2i", 0.3651, 0.1074, 0.7789], ["H", "2i", 0.4204, 0.0985, 0.3465], ["H", "2i", 0.3669, 0.8889, 0.8049], ["H", "2i", 0.3797, 0.3188, 0.9163], ["H", "2i", 0.5083, 0.6296, 0.4122], ["H", "2i", 0.4406, 0.3552, 0.0306], ["C", "2i", 0.0035, 0.7608, 0.4923], ["C", "2i", 0.0571, 0.2693, 0.6113], ["C", "2i", 0.0838, 0.6652, 0.2946], ["C", "2i", 0.1433, 0.1713, 0.4068], ["C", "2i", 0.2098, 0.7258, 0.5005], ["C", "2i", 0.2886, 0.6278, 0.3029], ["C", "2i", 0.3507, 0.6589, 0.4044], ["O", "2i", 0.0105, 0.8064, 0.0871], ["O", "2i", 0.0901, 0.1399, 0.3154], ["O", "2i", 0.143, 0.453, 0.1152], ["O", "2i", 0.2025, 0.3743, 0.8072], ["O", "2i", 0.2322, 0.7363, 0.8632], ["O", "2i", 0.2744, 0.7535, 0.5975], ["O", "2i", 0.3307, 0.1462, 0.4202], ["O", "2i", 0.4522, 0.9729, 0.7754], ["O", "2i", 0.488, 0.2735, 0.9644], ["S", "2i", 0.0064, 0.6336, 0.1627]], "relaxed_in": "r²SCAN+rVV10", "before_relaxation": {"source": "a measured one from the Crystallography Open Database", "space_group": "P-1", "cell": {"a": 7.302, "b": 7.317, "c": 11.993, "alpha": 87.66, "beta": 81.89, "gamma": 72.13}, "sites": [["K", "2i", 0.2146, 0.0725, 0.1026], ["H", "2i", 0.1832, 0.7677, 0.6396], ["H", "2i", 0.1874, 0.245, 0.6197], ["H", "2i", 0.215, 0.716, 0.9379], ["H", "2i", 0.241, 0.609, 0.836], ["H", "2i", 0.3663, 0.5963, 0.2312], ["H", "2i", 0.387, 0.0733, 0.772], ["H", "2i", 0.3874, 0.1293, 0.3642], ["H", "2i", 0.394, 0.875, 0.796], ["H", "2i", 0.397, 0.304, 0.926], ["H", "2i", 0.4704, 0.6364, 0.3986], ["H", "2i", 0.476, 0.326, 0.026], ["C", "2i", 0.0055, 0.7556, 0.4867], ["C", "2i", 0.0559, 0.2683, 0.6158], ["C", "2i", 0.0779, 0.6739, 0.2891], ["C", "2i", 0.1365, 0.1832, 0.411], ["C", "2i", 0.2043, 0.7197, 0.4919], ["C", "2i", 0.2763, 0.6368, 0.2951], ["C", "2i", 0.3386, 0.6602, 0.3953], ["O", "2i", 0.0164, 0.8088, 0.0886], ["O", "2i", 0.087, 0.1565, 0.3207], ["O", "2i", 0.1286, 0.465, 0.1114], ["O", "2i", 0.2018, 0.3527, 0.813], ["O", "2i", 0.2484, 0.7121, 0.866], ["O", "2i", 0.2731, 0.7398, 0.5877], ["O", "2i", 0.3177, 0.1581, 0.4247], ["O", "2i", 0.4569, 0.9542, 0.7714], ["O", "2i", 0.486, 0.2519, 0.969], ["S", "2i", 0.0011, 0.6453, 0.1592]]}}, "values": {"formation_energy_eV_per_atom": -0.86, "energy_above_hull_meV_per_atom": 108, "cohesive_energy_eV_per_atom": 4.63, "band_gap_eV": 3.43, "gap_is_direct": false, "least_direct_gap_eV": 3.47, "density_g_per_cm3": 1.85, "volume_Å3_per_atom": 9.61, "magnetic_order": "none", "covalent_groups_of_non_metals_per_formula_unit": {"C7H5O6S": 1, "H2O": 3}, "dimensions_of_bonding": 3, "is_polar": false, "nearest_neighbours_Å": {"H–O": 0.97, "H–C": 1.08, "C–O": 1.24, "C–C": 1.38, "O–S": 1.45, "K–O": 2.63}, "neighbours": {"K": "8 O at 2.63 to 3.08 Å", "H1, H7 and H8": "1 O at 0.99 to 1.01 Å, facing 1 O at 1.61 to 1.70 Å (O–H···O 150 to 176°)", "H2, H5 and H10": "1 C at 1.08 Å", "H3, H4, H6 and H9": "1 O at 0.97 Å, facing 1 O at 1.83 to 1.93 Å (O–H···O 160 to 172°)", "H11": "1 O at 0.97 Å, facing 1 O at 2.12 Å (O–H···O 127°)", "C1": "3 C (1 at 1.39, 1 at 1.41 and 1 at 1.47 Å)", "C2, C6 and C7": "1 H at 1.08 Å and 2 C at 1.38 to 1.40 Å (C–C–C 120°)", "C3": "2 C at 1.38 and 1.40 Å (120° apart) and 1 S at 1.76 Å", "C4": "2 O at 1.24 and 1.31 Å (123° apart) and 1 C at 1.47 Å", "C5": "1 O at 1.33 Å and 2 C at 1.40 and 1.41 Å", "O1": "1 S at 1.47 Å and 2 K at 2.72 and 2.84 Å", "O2": "1 C at 1.24 Å and 1 K at 2.63 Å", "O3": "1 S at 1.45 Å and 1 K at 2.70 Å", "O4": "1 S at 1.48 Å", "O5 and O8": "2 H at 0.97 to 0.99 Å (106° apart) and 1 K at 2.84 to 3.08 Å", "O6 and O7": "1 H at 1.00 to 1.01 Å and 1 C at 1.31 to 1.33 Å", "O9": "2 H at 0.97 Å (104° apart) and 2 K at 2.71 and 2.96 Å (K–O–K 93°)", "S": "3 O (1 at 1.45, 1 at 1.47 and 1 at 1.48 Å) and 1 C at 1.76 Å"}, "lowest_mixture_of_other_formulas": [{"formula": "H2O", "space_group": "R-3", "share_of_atoms": 0.569, "formation_energy_eV_per_atom": -1.067, "structure_is_from": "the Materials Project"}, {"formula": "C", "share_of_atoms": 0.215}, {"formula": "K2SO4", "space_group": "Pnma", "share_of_atoms": 0.121, "formation_energy_eV_per_atom": -2.098, "structure_is_from": "the Materials Project"}, {"formula": "CO2", "space_group": "Pa-3", "share_of_atoms": 0.078, "formation_energy_eV_per_atom": -1.384, "structure_is_from": "the Materials Project"}, {"formula": "S", "share_of_atoms": 0.017}], "energy_above_that_mixture_meV_per_atom": 108}, "measured": ["Measured at 291 K: a = 7.302 Å, b = 7.317 Å, c = 11.993 Å, α = 87.66°, β = 81.89° and γ = 72.13° (Han et al., Zeitschrift für Kristallographie - New Crystal Structures 222, 131, 2007; COD 8102101). The relaxed volume is 7.7% smaller. In the measured cell, the relaxed fractional coordinates put every atom but H within 0.19 Å of its measured place, and every H within 0.34 Å. A measured place of H is often rough, above all where it was found with X-rays, which hardly see H and put it too near the atom that it is bonded to."], "notes_on_the_results": {"notes": ["Its volume ends 8% smaller than in the measured structure from which it began.", "Started from a learned potential's guess instead, DFT ends with 24 of the 58 atoms over 0.15 Å from the places that are given, by up to 1.00 Å for H, in a cell that is strained by up to 4%. That is 49 meV lower for all 58 atoms together, though on another k-mesh.", "No moments survive from a start with parallel spins.", "The band gap is indirect, from the zone-boundary point k = (0, 0.5, 0) to the zone-boundary point k = (0.5, 0, 0.5). The least direct gap lies at the zone-boundary point k = (0.5, 0.5, 0). Here k is in the reciprocal axes of the conventional cell."]}, "run_times": {"relaxation_and_ground_state": ["The learned potential PET-MAD, first guess at the structure, which DFT may not use (58 atoms): 56 s on 4 vCPUs (AMD EPYC).", "r²SCAN+rVV10 single point, 3 runs (58 atoms): from 17 s (18 k-points, spin-polarised) to 26 s (90 k-points) on 16 vCPUs (AMD EPYC), summing to 61 s.", "r²SCAN+rVV10 relaxation, 4 runs (58 atoms): from 17 s (18 k-points, 3 steps) to 46 s (18 k-points, 15 steps) on 16 vCPUs (AMD EPYC), summing to 2.2 min.", "r²SCAN+rVV10 single point with band energies, 2 runs (58 atoms, 18 k-points): 28 s (bands at 53 k-points) and 50 s (bands at 105 k-points) on 16 vCPUs (AMD EPYC).", "Together these used 76 vCPU-minutes."]}}